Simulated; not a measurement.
{"formula": "CsCrP2Se2S5", "space_group": "C2", "property": "relaxed structure and formation energy", "method": {"name": "r²SCAN+rVV10", "program": "dft"}, "notes": ["The hull is built from a list of measured and predicted phases of these elements, in the same method. Most of those were relaxed by a learned potential and then loosely by DFT, which in a few left the potential's cell as it was.", "In our tests the cohesive energies of 22 transition metals missed by 0.4 eV per atom on average, and a compound carries its elements' errors in proportion.", "A label such as S1 counts that element's sites, in the structure's order.", "The formation energy is relative to bcc Cs, antiferromagnetic bcc Cr, black P (measured enthalpies usually start from red P or else from white P, which lies higher), trigonal Se and orthorhombic S₈.", "Our list of phases has no other structure of this formula, so none was compared.", "Its gap is called direct or indirect in the zone of the magnetic cell, which is twice as large as the crystal's primitive cell and folds its bands.", "Without a U, the gap in r²SCAN+rVV10 of a compound with moments on an open d shell can be several times too narrow.", "r²SCAN+rVV10 can choose the wrong magnetic order, or give one to a crystal that really has none."], "structure": {"cell": {"a": 8.761, "b": 9.71, "c": 6.742, "beta": 97.43}, "sites": [["Cs", "2a", 0, 0, 0], ["Cr", "2b", 0, 0.604, 0.5], ["P", "4c", 0.1984, 0.259, 0.5752], ["Se", "4c", 0.1572, 0.6297, 0.2119], ["S", "2b", 0, 0.13, 0.5], ["S", "4c", 0.1411, 0.4329, 0.7112], ["S", "4c", 0.1817, 0.7735, 0.6608]], "relaxed_in": "r²SCAN+rVV10", "before_relaxation": {"source": "a calculated one from the Open Quantum Materials Database", "space_group": "C2", "cell": {"a": 8.809, "b": 9.863, "c": 7.1, "beta": 97.62}, "sites": [["Cs", "2a", 0, 0, 0], ["Cr", "2b", 0, 0.5895, 0.5], ["P", "4c", 0.1998, 0.2474, 0.5717], ["Se", "4c", 0.1553, 0.6173, 0.2255], ["S", "2b", 0, 0.1213, 0.5], ["S", "4c", 0.1456, 0.4217, 0.6981], ["S", "4c", 0.1779, 0.7565, 0.6521]]}}, "values": {"formation_energy_eV_per_atom": -0.687, "energy_above_hull_meV_per_atom": 3, "cohesive_energy_eV_per_atom": 3.63, "band_gap_eV": 1.96, "gap_is_direct": false, "least_direct_gap_eV": 1.98, "density_g_per_cm3": 3.3, "volume_Å3_per_atom": 25.85, "magnetic_order": "antiferromagnetic", "kind_of_order_is_decided_in_this_method": true, "net_moment_μB_per_formula_unit": 0.0, "dimensions_of_bonding": 3, "is_polar": true, "nearest_neighbours_Å": {"P–S": 2.02, "P–Se": 2.18, "Cr–S": 2.42, "Cs–S": 3.54}, "neighbours": {"Cs": "8 S (6 at 3.54 to 3.68 and 2 at 4.29 Å) and 4 Se (2 at 3.71 and 2 at 4.04 Å) [2 more S at 4.86 Å]", "Cr": "4 S (2 at 2.42 and 2 at 2.44 Å) and 2 Se at 2.53 Å [CrS₄Se₂ octahedron, angles 83 to 103°]", "P": "3 S (2 at 2.02 and 1 at 2.15 Å) and 1 Se at 2.18 Å", "Se": "1 P at 2.18 Å, 1 Cr at 2.53 Å (P–Se–Cr 83°) and 2 Cs at 3.71 and 4.04 Å", "S1": "2 P at 2.15 Å (109° apart) and 2 Cs at 3.60 Å", "S2": "1 P at 2.02 Å, 1 Cr at 2.42 Å (P–S–Cr 116°) and 1 Cs at 3.54 Å", "S3": "1 P at 2.02 Å, 1 Cr at 2.44 Å (P–S–Cr 89°) and 2 Cs at 3.68 and 4.29 Å"}, "shortest_distances_of_other_pairs_Å": {"Cs–P": 4.32}, "lowest_mixture_of_other_formulas": [{"formula": "CsCrP2S7", "space_group": "C2", "share_of_atoms": 0.714, "formation_energy_eV_per_atom": -0.748, "structure_is_from": "the Materials Project"}, {"formula": "CsCrP2Se7", "space_group": "C2", "share_of_atoms": 0.286, "formation_energy_eV_per_atom": -0.546, "structure_is_from": "OQMD"}], "energy_above_that_mixture_meV_per_atom": 3}, "notes_on_the_results": {"notes": ["DFT reaches this structure both by itself and after a learned potential has taken the relaxation's first steps. No distortion of lower symmetry was looked for, except any that an order of spins or orbitals brings, so the crystal may be unstable against one.", "Through its 2 Se and 4 S, Cr shares edges with 2 P, and corners with 2 P. Through its 1 Se and 3 S, P shares an edge with 1 Cr, and corners with 1 Cr and 1 P (P–S–P 109°). That count leaves out Cs."], "on_the_method": {"known_error": "On compounds with a large volume per atom in our tests, it missed measured formation enthalpies by 0.06 eV per atom and volumes by 1.7% on average. Its competing phases and elements may have used any of our builds. Put on one zero, their energies agreed within 0.13 meV per atom in nine of ten, but about one magnetic run in fifty ended in another state."}}, "run_times": {"relaxation_and_ground_state": ["The learned potential PET-OMat, first guess at the structure, which DFT may not use (11 atoms): 11 s on 4 vCPUs (AMD EPYC).", "r²SCAN+rVV10 single point, 7 runs (11 atoms): from 17 s (36 k-points, light settings) to 32 s (48 k-points, spin-polarised, light settings) on 4 vCPUs (Intel Xeon), summing to 3.0 min.", "r²SCAN+rVV10 single point, 8 runs (spin-polarised): from 8 s (22 atoms, 24 k-points, light settings) to 37 s (22 atoms, 72 k-points) on 16 vCPUs (Intel Xeon), summing to 2.4 min.", "r²SCAN+rVV10 relaxation, 3 runs (11 atoms, spin-polarised): from 17 s (36 k-points, 2 steps) to 28 s (32 k-points, 7 steps) on 16 vCPUs (Intel Xeon), summing to 64 s.", "r²SCAN+rVV10 single point with band energies, 3 runs (22 atoms, 72 k-points, spin-polarised): from 53 s (bands at 10 k-points) to 82 s (bands at 69 k-points) on 16 vCPUs (Intel Xeon), summing to 3.6 min.", "Together these used 2.1 vCPU-hours."]}}